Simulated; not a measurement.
{"formula": "FeSbTe", "space_group": "Pmn2_1", "property": "orbital make-up of the electronic states", "method": {"name": "r²SCAN, with Löwdin's projections of the states", "program": "our DFT code", "known_error": "In our tests on 61 crystals, our DFT code and VASP agreed within 0.05 eV on a centre and 1 point on a share nine times in ten, but another choice of orbitals often changes a share by 10 to 60% of itself, and typically moves a centre by 0.1 eV, or by 0.3 for an early metal's d and 0.7 for a metal's p."}, "notes": ["Our DFT code projects the states on free atoms' orbitals, made orthogonal by Löwdin's method, and our own script averages over energy, so counts and shares are approximate.", "A shell's centre is the mean energy of the middle 80% of its filled states, over all its element's atoms, and its marks are the means around their 10% and 90% points. Its count includes its share of the bonds, so a formally empty shell has one too.", "Energies are from the Fermi level, and states are counted down to −12 eV, or −17 for Sb 5s, Sb 5p, Te 5s and Te 5p. A shell may have gaps between its marks, so its centre is a mean and needn't be a level. Weight in a distant band can pull a mark far out, and the centre too.", "Densities of states are of both spins, and are converged to about 5%, except beside narrow peaks and in dips. Those at the Fermi level are averaged over about 0.1 eV, so beside a steep edge they take in its tail.", "The rest of the states lies in shells that aren't named, such as most elements' outer s, or in no orbital, as between the atoms. Most metals' empty p shells aren't projected on, so their neighbours' counts and shares take in part of that weight.", "These states are calculated without spin–orbit coupling, which would split Sb 5p and Te 5p.", "The remaining notes are on the crystal's structure and ground state.", "r²SCAN can give a metal moments that are too large, or that the real one lacks, and can choose the wrong order."], "caution": "The crystal's structure or ground state is in some doubt; see the notes after the results.", "values": {"filled_shells": {"Fe 3d": {"electrons_per_atom": 7.0, "centre_eV": -2.21, "lower_mark_eV": -4.1, "upper_mark_eV": -0.8}, "Sb 5s": {"electrons_per_atom": 1.7, "centre_eV": -9.67, "lower_mark_eV": -11.8, "upper_mark_eV": -5.6}, "Sb 5p": {"electrons_per_atom": 3.3, "centre_eV": -3.52, "lower_mark_eV": -7.3, "upper_mark_eV": -1.4}, "Te 5s": {"electrons_per_atom": 1.8, "centre_eV": -12.22, "lower_mark_eV": -13.6, "upper_mark_eV": -8.0}, "Te 5p": {"electrons_per_atom": 4.2, "centre_eV": -4.02, "lower_mark_eV": -6.7, "upper_mark_eV": -1.6}}, "states_at_the_fermi_level_per_eV_per_atom": 0.13, "mean_states_per_eV_per_atom_in_ranges_from_the_fermi_level": {"−1.5 to 0 eV": 0.61, "−0.3 to 0 eV": 0.2, "0 to 0.3 eV": 0.35, "0 to 1.5 eV": 0.69}, "shares_at_the_fermi_level_percent": {"Fe 3d": 56, "Te 5p": 18, "Sb 5p": 15, "Sb 5s": 4, "Te 5s": 3, "the rest": 4}, "states_at_the_fermi_level_per_eV_per_atom_of_its_element": {"Fe 3d": 0.22, "Sb 5s": 0.016, "Sb 5p": 0.057, "Te 5s": 0.013, "Te 5p": 0.07}}, "structure": {"cell": {"a": 3.664, "b": 6.412, "c": 5.455}, "sites": [["Fe", "2a", 0, 0.2474, 0], ["Sb", "2a", 0, 0.603, 0.2119], ["Te", "2a", 0, 0.8868, 0.7979]], "relaxed_in": "r²SCAN", "starting_structure": "a calculated one from the Open Quantum Materials Database"}, "ground_state": {"method": "r²SCAN", "program": "our DFT code", "energy_above_hull_meV_per_atom": 78, "magnetic_order": "antiferromagnetic"}, "notes_on_the_results": {"notes": ["Within 1.5 eV of the Fermi level the density of states, per eV and atom and averaged over about 0.1 eV, is highest (1.20) at −0.80 eV. Within 1.5 eV of the Fermi level it is lowest (0.094) at −0.05 eV.", "The remaining notes are on the crystal's structure and ground state.", "The ground state's bands, in r²SCAN, touch or overlap only slightly, and that functional can close a real gap."]}, "run_times": {"this_property": ["Our DFT code, r²SCAN single point with density of states (6 atoms, 420 k-points, 2,160-point k-mesh for the density of states, spin-polarised): 70 s on 16 vCPUs (AMD EPYC)."]}}